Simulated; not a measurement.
{"material": "amorphous SiO₂/largely crystalline HfO₂ with an oxide layer of 75% Ta and 25% Pm", "family": "dipole layers between amorphous silica and largely crystalline hafnia", "design": {"dopant": "Pm", "codopant": "Ta", "share": 75}, "added_cations_1e14_per_cm2": {"Pm": 1.81, "Ta": 5.44}, "method": "Learned potentials made this structure. NEP89 quenched the two films, and PET-MAD relaxed them, and then, with every mass set to 25 u, melted the middle of the stack at 5000 K, held it at 3200 K for 4.5 ps, cooled it to 1400 K in 9 ps and then to 100 K, and relaxed it. r²SCAN in our DFT code at 500 eV (PAW, Γ point, dipole correction) then relaxed it for up to 12 steps, towards 0.12 eV/Å. Atoms tagged 0 stayed where the potentials put them, and those tagged 2 moved as one body. The undoped stacks' and crystalline oxides' values were calculated beforehand in our DFT code, with the same PAW files. A threshold shift is the vacuum step of a blank, which is the same stack with a layer of HfO₂, less this stack's. The learned potential is poor for open 4f shells, so it melted La in place of Pm, and only the DFT relaxation tells the two apart. There Pm is trivalent, with its 4f electrons held in the core, so their levels are left out of the gap.", "check_against_measurements": "This method missed its check: for six elements, differences between mean shifts were 0.32 V off, where 0.25 was allowed and predicting no change gives 0.44. That supports a large change's direction, and not its size. The other quantities are unchecked. No measured shift was compared for Pm.", "limits": "There is no silicon channel, gate metal or fixed charge, and the layer was put at the interface by hand. The potentials have no explicit long-range electrostatics. PET-MAD's energies favour large dipoles more than r²SCAN's do, so it probably exaggerates differences between layers. The slab's free faces can set its gap. The melt's height is fixed by an assumed volume for each oxide, which the added thickness mostly repeats.", "note": "This is one small glass. Its step scatters from glass to glass by 0.6 to 1.2 V, depending on the layer, so only the mean of many is a prediction. A state's shares are as our DFT code divides it among the atoms, and another division would give other shares.", "caution": "Some of these results are doubtful; see the notes after them.", "zero_of_the_shifts": "The blank only adds HfO₂ to HfO₂, which should shift nothing, yet its vacuum step lies 0.26 ± 0.05 V from that of the stack with no layer, for an unknown cause. So the zero of these shifts is unsure by about that much, and those from the blank were mostly more negative than the measured ones. This layer's mean shift is negative from the blank and positive from the stack with no layer, so the calculation doesn't show which way it moves a threshold.", "threshold_shift_of_all_cells_V": {"mean": -0.23, "standard_error": 0.068, "cells": 128, "mean_from_the_stack_with_no_layer": 0.035}, "r2SCAN": {"vacuum_step_hafnia_less_silica_eV": -1.122, "slab_gap_eV": 3.959, "highest_filled_state_shares": {"O": 0.95, "Si": 0.0, "Hf": 0.05, "Ta": 0.0, "Pm": 0.0}, "lowest_empty_state_shares": {"O": 0.34, "Si": 0.02, "Hf": 0.07, "Ta": 0.57, "Pm": 0.0}, "threshold_shift_V": -0.669, "largest_force_left_eV_per_angstrom": 0.118, "dopants": {"Pm": {"effective_coordination_number": 5.34, "oxygen_bond_angstrom": 2.341, "share_of_its_oxygens_on_Si": 0.75, "share_of_its_oxygens_on_Hf": 0.0}, "Ta": {"effective_coordination_number": 4.66, "oxygen_bond_angstrom": 1.92, "share_of_its_oxygens_on_Si": 0.43, "share_of_its_oxygens_on_Hf": 0.46}}, "Si_O_Si_bridges": 40, "oxygens_on_one_Si": 16, "O_O_bonds": 0}, "structure_from_the_learned_potentials": {"cell_angstrom": [10.5, 10.5, 30.0], "elements": "O O Si O Si O Si O O O O Si O Si O O Si O O O O O O Si O O O O Si O O O Si Si Si O O Si O O Si O Si O O Si Si O O Si O Si Si O Si Si O O O O O O O O O O O Si O O Si Si Hf O O Hf O Hf Hf O O O O O O Hf O Hf O O O O O Hf Hf O Hf Hf O O Hf Hf O O Hf Hf Hf O O Hf O Hf O O O O O O Hf Hf O O O Hf O Hf O O O O O O O O O O O O Hf O O O Hf Hf Ta Ta O O O O O O Ta Pm O Ta Ta O O O O O O O O Pm Ta O O O", "tags": "11100011000100101010111111001111011110100100110001010000101110011011010122222211221222221121222212211121121121211122221212121121112111112112112111111111111111111111111111", "positions_angstrom": [[7.345, 2.9, 10.606], [3.252, 5.444, 10.519], [0.274, 6.123, 11.018], [10.055, 2.446, 9.219], [4.059, 4.326, 6.269], [10.076, 6.903, 8.06], [2.953, 6.284, 11.87], [7.331, 4.021, 15.763], [9.13, 8.247, 6.182], [6.52, 6.773, 8.023], [8.006, 0.011, 6.114], [4.291, 8.656, 10.664], [5.602, 4.932, 6.203], [1.937, 6.441, 5.961], [0.979, 7.23, 10.026], [5.473, 0.71, 6.851], [3.937, 6.695, 14.765], [7.048, 4.171, 8.255], [7.139, 7.43, 12.524], [9.766, 10.467, 7.967], [8.948, 0.786, 10.61], [5.488, 7.828, 10.039], [3.57, 9.438, 9.441], [3.432, 0.558, 9.559], [4.986, 3.803, 9.807], [9.356, 6.463, 11.727], [3.003, 5.303, 5.423], [2.064, 6.485, 7.586], [9.396, 10.046, 14.679], [9.303, 3.767, 19.212], [2.195, 3.304, 9.63], [3.692, 5.996, 13.294], [3.913, 1.186, 6.695], [7.707, 6.052, 11.996], [6.586, 4.097, 9.82], [4.844, 9.697, 11.782], [1.362, 6.111, 12.265], [9.46, 9.825, 6.477], [7.017, 5.426, 10.65], [7.665, 1.368, 8.308], [1.809, 9.397, 6.218], [8.13, 8.05, 9.926], [6.841, 5.403, 7.2], [6.835, 9.361, 8.227], [9.952, 8.589, 14.254], [0.662, 3.164, 10.183], [6.793, 7.977, 9.082], [0.389, 10.054, 5.693], [3.007, 0.001, 5.986], [5.353, 0.696, 11.499], [3.948, 2.685, 5.976], [3.488, 4.274, 9.378], [1.074, 7.456, 8.421], [0.328, 6.162, 5.656], [9.141, 1.09, 8.983], [9.542, 6.713, 6.534], [3.809, 5.377, 15.76], [3.537, 4.511, 7.749], [4.948, 1.061, 9.989], [6.92, 0.618, 11.857], [0.127, 4.688, 10.329], [3.166, 1.264, 8.141], [1.465, 8.93, 7.781], [0.571, 2.405, 11.621], [3.253, 7.806, 11.52], [2.218, 7.992, 5.456], [4.743, 0.408, 20.931], [7.999, 1.806, 11.561], [8.254, 5.712, 6.42], [2.395, 0.816, 10.748], [6.946, 0.243, 7.357], [4.045, 1.132, 13.845], [9.905, 8.759, 24.14], [2.901, 2.262, 22.571], [8.15, 4.666, 24.567], [8.154, 0.851, 23.052], [9.899, 2.264, 22.568], [4.652, 0.851, 23.055], [2.95, 9.44, 16.907], [6.434, 3.397, 19.267], [2.902, 7.509, 22.555], [1.153, 9.903, 24.572], [8.022, 8.774, 21.198], [8.156, 9.908, 24.573], [9.903, 4.982, 22.752], [6.404, 8.76, 24.144], [6.402, 10.236, 22.762], [1.155, 6.097, 23.035], [7.673, 4.915, 13.143], [6.583, 7.39, 19.379], [4.65, 9.907, 24.577], [4.065, 8.475, 20.274], [9.908, 7.51, 22.552], [2.904, 3.515, 24.153], [6.402, 3.518, 24.148], [8.151, 2.222, 24.524], [2.862, 4.206, 20.589], [9.901, 3.516, 24.15], [9.904, 10.236, 22.756], [9.072, 9.079, 18.742], [5.197, 1.658, 19.013], [7.888, 3.331, 17.612], [4.654, 2.22, 24.528], [4.589, 5.624, 20.863], [6.131, 8.985, 20.625], [1.153, 0.85, 23.05], [10.004, 5.197, 20.411], [1.341, 8.782, 20.358], [1.153, 7.461, 24.51], [9.771, 9.331, 20.688], [1.153, 4.66, 24.568], [2.576, 7.2, 19.753], [9.788, 6.705, 19.148], [7.489, 5.455, 18.104], [6.403, 4.983, 22.747], [8.156, 7.467, 24.506], [6.398, 2.262, 22.568], [2.905, 4.98, 22.754], [2.876, 10.245, 20.382], [8.154, 6.1, 23.033], [1.588, 3.151, 16.22], [4.654, 4.664, 24.568], [9.232, 1.542, 18.175], [2.903, 8.758, 24.143], [1.148, 0.756, 20.94], [7.948, 0.004, 17.8], [1.149, 2.217, 24.525], [0.898, 3.632, 20.717], [1.288, 6.096, 20.97], [4.916, 9.371, 16.661], [6.405, 7.513, 22.554], [4.28, 2.782, 17.498], [6.744, 1.633, 17.393], [9.456, 2.795, 16.026], [7.757, 9.898, 14.381], [2.258, 7.995, 17.958], [4.657, 7.466, 24.506], [8.924, 0.689, 20.665], [6.413, 5.363, 19.948], [2.903, 10.234, 22.759], [2.58, 0.525, 13.546], [3.854, 2.674, 20.043], [4.654, 6.099, 23.033], [10.28, 2.055, 20.016], [3.386, 3.551, 16.162], [0.359, 1.629, 16.803], [3.458, 0.185, 18.523], [7.374, 8.769, 16.76], [2.828, 7.791, 15.227], [6.475, 10.358, 19.2], [10.087, 4.805, 14.343], [9.281, 6.83, 16.493], [1.134, 0.646, 12.27], [0.494, 6.769, 14.951], [0.495, 9.598, 11.644], [8.371, 7.216, 18.005], [8.584, 3.772, 14.377], [5.07, 0.02, 14.428], [9.498, 0.076, 16.214], [1.603, 0.279, 16.267], [2.765, 5.312, 18.974], [5.406, 7.442, 14.785], [8.479, 2.388, 12.974], [1.098, 1.854, 18.48], [3.927, 2.459, 14.776], [8.65, 8.992, 11.866], [6.116, 9.114, 15.269], [8.094, 5.587, 20.981], [10.226, 0.584, 13.721], [4.672, 1.757, 12.495]]}, "structure_after_r2SCAN": {"cell_angstrom": [10.5, 10.5, 30.0], "elements": "O O Si O Si O Si O O O O Si O Si O O Si O O O O O O Si O O O O Si O O O Si Si Si O O Si O O Si O Si O O Si Si O O Si O Si Si O Si Si O O O O O O O O O O O Si O O Si Si Hf O O Hf O Hf Hf O O O O O O Hf O Hf O O O O O Hf Hf O Hf Hf O O Hf Hf O O Hf Hf Hf O O Hf O Hf O O O O O O Hf Hf O O O Hf O Hf O O O O O O O O O O O O Hf O O O Hf Hf Ta Ta O O O O O O Ta Pm O Ta Ta O O O O O O O O Pm Ta O O O", "tags": "11100011000100101010111111001111011110100100110001010000101110011011010122222211221222221121222212211121121121211122221212121121112111112112112111111111111111111111111111", "positions_angstrom": [[7.33, 2.842, 10.587], [3.211, 5.44, 10.432], [0.284, 6.11, 11.002], [10.055, 2.446, 9.219], [4.059, 4.326, 6.269], [10.076, 6.903, 8.06], [2.964, 6.217, 11.818], [7.479, 3.798, 15.694], [9.13, 8.247, 6.182], [6.52, 6.773, 8.023], [8.006, 0.011, 6.114], [4.287, 8.594, 10.628], [5.602, 4.932, 6.203], [1.937, 6.441, 5.961], [0.993, 7.208, 10.018], [5.473, 0.71, 6.851], [3.967, 6.374, 14.667], [7.048, 4.171, 8.255], [7.191, 7.389, 12.604], [9.766, 10.467, 7.967], [8.969, 0.728, 10.584], [5.497, 7.763, 10.036], [3.604, 9.385, 9.385], [3.453, 0.505, 9.528], [4.99, 3.794, 9.816], [9.375, 6.489, 11.695], [3.003, 5.303, 5.423], [2.064, 6.485, 7.586], [9.438, 9.823, 14.557], [9.483, 3.389, 19.028], [2.2, 3.265, 9.623], [3.745, 5.761, 13.157], [3.913, 1.186, 6.695], [7.76, 6.01, 12.049], [6.595, 4.08, 9.832], [4.845, 9.637, 11.723], [1.372, 6.09, 12.253], [9.46, 9.825, 6.477], [7.043, 5.38, 10.705], [7.665, 1.368, 8.308], [1.809, 9.397, 6.218], [8.127, 8.047, 9.922], [6.841, 5.403, 7.2], [6.835, 9.361, 8.227], [9.946, 8.392, 14.008], [0.674, 3.133, 10.196], [6.793, 7.977, 9.082], [0.389, 10.054, 5.693], [3.007, 0.001, 5.986], [5.37, 0.627, 11.467], [3.948, 2.685, 5.976], [3.489, 4.236, 9.362], [1.074, 7.456, 8.421], [0.328, 6.162, 5.656], [9.141, 1.09, 8.983], [9.542, 6.713, 6.534], [3.863, 5.058, 15.637], [3.537, 4.511, 7.749], [4.955, 1.031, 9.969], [6.944, 0.514, 11.784], [0.137, 4.656, 10.357], [3.166, 1.264, 8.141], [1.465, 8.93, 7.781], [0.602, 2.338, 11.613], [3.266, 7.75, 11.517], [2.218, 7.992, 5.456], [4.876, -0.001, 20.793], [7.996, 1.73, 11.514], [8.254, 5.712, 6.42], [2.405, 0.746, 10.7], [6.946, 0.243, 7.357], [4.077, 0.89, 13.822], [10.038, 8.301, 23.98], [3.035, 1.804, 22.411], [8.284, 4.208, 24.406], [8.287, 0.394, 22.891], [10.033, 1.806, 22.408], [4.786, 0.394, 22.894], [3.107, 9.107, 16.796], [6.587, 3.048, 19.129], [3.035, 7.052, 22.395], [1.287, 9.446, 24.412], [8.164, 8.334, 21.048], [8.29, 9.45, 24.412], [10.037, 4.524, 22.592], [6.537, 8.302, 23.984], [6.535, 9.778, 22.602], [1.288, 5.639, 22.874], [7.857, 4.844, 13.156], [6.705, 7.027, 19.236], [4.783, 9.449, 24.417], [4.229, 8.089, 20.168], [10.042, 7.052, 22.392], [3.037, 3.057, 23.993], [6.536, 3.06, 23.988], [8.284, 1.764, 24.364], [2.968, 3.79, 20.43], [10.035, 3.058, 23.99], [10.038, 9.778, 22.596], [9.165, 8.733, 18.578], [5.345, 1.302, 18.897], [8.02, 2.971, 17.482], [4.788, 1.762, 24.368], [4.673, 5.259, 20.674], [6.264, 8.619, 20.492], [1.287, 0.393, 22.89], [10.14, 4.8, 20.244], [1.506, 8.334, 20.205], [1.286, 7.003, 24.35], [9.907, 8.875, 20.529], [1.287, 4.202, 24.408], [2.778, 6.772, 19.644], [9.899, 6.406, 19.102], [7.674, 5.122, 17.982], [6.537, 4.525, 22.586], [8.289, 7.01, 24.346], [6.532, 1.804, 22.408], [3.038, 4.522, 22.594], [3.006, 9.835, 20.232], [8.287, 5.642, 22.872], [1.64, 2.786, 16.253], [4.788, 4.206, 24.408], [9.306, 1.168, 18.054], [3.036, 8.3, 23.982], [1.25, 0.295, 20.794], [8.018, -0.359, 17.629], [1.282, 1.759, 24.365], [1.022, 3.198, 20.567], [1.45, 5.65, 20.804], [5.073, 9.059, 16.519], [6.538, 7.055, 22.394], [4.421, 2.492, 17.458], [6.85, 1.283, 17.237], [9.543, 2.439, 15.897], [7.806, 9.76, 14.254], [2.549, 7.631, 17.869], [4.79, 7.009, 24.346], [9.034, 0.252, 20.546], [6.55, 5.022, 19.786], [3.036, 9.777, 22.599], [2.606, 0.332, 13.44], [3.994, 2.265, 19.948], [4.787, 5.641, 22.873], [10.377, 1.625, 19.903], [3.42, 3.277, 16.209], [0.456, 1.234, 16.703], [3.615, -0.177, 18.39], [7.496, 8.391, 16.541], [2.817, 7.447, 15.093], [6.598, 9.987, 19.059], [10.287, 4.579, 14.34], [9.557, 6.574, 16.403], [1.147, 0.543, 12.202], [0.555, 6.636, 14.712], [0.451, 9.539, 11.529], [8.539, 6.887, 17.86], [8.75, 3.589, 14.335], [5.07, -0.297, 14.312], [9.612, -0.302, 16.117], [1.713, -0.105, 16.149], [2.865, 4.853, 18.774], [5.426, 7.105, 14.7], [8.527, 2.26, 12.914], [1.192, 1.3, 18.397], [3.939, 2.135, 14.849], [8.664, 8.954, 11.821], [6.2, 8.785, 15.076], [8.229, 5.153, 20.824], [10.269, 0.431, 13.685], [4.727, 1.637, 12.534]]}, "notes_on_the_results": {"known_limit": "Where our DFT code holds a lanthanide's 4f shell in the core, it uses pslibrary's PAW files with an added f projector. That projector was set by agreement with VASP, so a repeat in VASP isn't wholly independent. "}, "run_times": ["melt and quench of 2 cells with the learned potential PET-MAD, 64 runs (170 atoms): 2,063 to 6,745 s each on 4 vCPUs (AMD EPYC, Intel Xeon).", "r²SCAN relaxation in our DFT code, 128 runs (170 atoms): 132 to 729 s each on 16 vCPUs (AMD EPYC, Intel Xeon).", "HSE06 single point in our DFT code, 4 runs (170 atoms): 686 to 1,830 s each on 16 vCPUs (AMD EPYC, Intel Xeon)."]}